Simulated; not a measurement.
{"formula": "SiS2", "space_group": "P2_1/c", "property": "one free layer's structure and bands, and the energy to peel it off the crystal", "method": {"name": "r²SCAN+rVV10, with HSE06 for the gap that is marked so", "program": "dft", "known_error": "In our tests its exfoliation energies lay within the wide scatter of measurements for three crystals and 35% under the one measurement for a fourth, the gaps of 11 monolayers were on average a fifth narrower than tunnelling spectra give on a substrate (which itself narrows them), and the ionisation energies of three dichalcogenides were within 0.15 eV of the usual values on a substrate, so that with the narrow gaps their affinities came out 0.4 to 0.6 eV too large, while wide-gap BN's ionisation energy was 1.5 eV too small. Those tests were all without HSE06."}, "notes": ["X lies along the layer's a, and Y along its b.", "The layer's values leave out spin–orbit coupling.", "The shortest contact between the crystal's layers is S–S.", "The layer was relaxed with about 14 Å of vacuum between its images, keeping its symmetry, and wasn't tested for distortions or unstable vibrations. Its cell is converged to about 0.3% by its stress, with any steps made between relaxations in fixed cells.", "The space group and the ground state are the bulk crystal's, as are the sizes of the errors in the later notes, though their warnings about the method hold for the layer too.", "The remaining notes are on the crystal's structure and ground state.", "A crystal with this formula and space group has been made, but this one began from another, predicted structure, and needn't have the same arrangement of atoms.", "The gap in r²SCAN+rVV10 is typically 20 to 30% too narrow, by our tests."], "caution": "Some of these results are doubtful; see the notes after them.", "values": {"exfoliation_energy_meV_per_Å2": 15.0, "exfoliation_energy_meV_per_atom": 59, "layer_band_gap_eV": 3.84, "layer_gap_is_direct": null, "layer_least_direct_gap_eV": 3.84, "layer_least_direct_gap_at": "a point 0.9 of the way from Γ to X", "layer_band_gap_hse06_eV": 4.55, "layer_ionisation_energy_eV": 6.71, "layer_electron_affinity_eV": 2.87, "layer_magnetic_order": "none", "layer_thickness_between_outermost_nuclei_Å": 5.66, "layer_strain_when_freed_percent": {"least": 0.2, "greatest": 1.2}, "layer_spacing_in_the_crystal_Å": 5.95, "shortest_contact_between_layers_Å": 3.64}, "structure": {"free_layer": {"layer_group_in_its_standard_setting": "p2_1/b11", "cell": {"a": 5.886, "b": 16.291, "gamma": 90.0}, "columns": ["element", "x", "y", "height_Å"], "atoms": [["Si", 0.289, 0.1943, -2.087], ["Si", 0.789, 0.3057, -2.087], ["Si", 0.1018, 0.064, -0.703], ["Si", 0.6018, 0.436, -0.703], ["Si", 0.3982, 0.564, 0.703], ["Si", 0.8982, 0.936, 0.703], ["Si", 0.211, 0.6943, 2.087], ["Si", 0.711, 0.8057, 2.087], ["S", 0.1304, 0.3026, -2.832], ["S", 0.6304, 0.1974, -2.832], ["S", 0.1639, 0.0791, -2.788], ["S", 0.6639, 0.4209, -2.788], ["S", 0.2556, 0.456, -0.161], ["S", 0.7556, 0.044, -0.161], ["S", 0.2648, 0.6781, -0.004], ["S", 0.7648, 0.8219, -0.004], ["S", 0.2352, 0.1781, 0.004], ["S", 0.7352, 0.3219, 0.004], ["S", 0.2444, 0.956, 0.161], ["S", 0.7444, 0.5439, 0.161], ["S", 0.3361, 0.5791, 2.788], ["S", 0.8361, 0.9209, 2.788], ["S", 0.3696, 0.8026, 2.832], ["S", 0.8696, 0.6974, 2.832]], "relaxed_in": "r²SCAN+rVV10"}, "bulk_crystal": {"cell": {"a": 6.073, "b": 16.091, "c": 5.876, "beta": 101.71}, "sites": [["Si", "4e", 0.1227, 0.0642, 0.1226], ["Si", "4e", 0.365, 0.1947, 0.3569], ["S", "4e", 0.0074, 0.047, 0.758], ["S", "4e", -0.0112, 0.6797, 0.2608], ["S", "4e", 0.4905, 0.1953, 0.7248], ["S", "4e", 0.4764, 0.0787, 0.2447]], "relaxed_in": "r²SCAN+rVV10", "starting_structure": "a guess, made by putting other elements into another crystal's structure, and relaxing or resizing it with learned potentials"}}, "ground_state": {"method": "r²SCAN+rVV10", "program": "dft", "energy_above_hull_meV_per_atom": 0, "magnetic_order": "none"}, "notes_on_the_results": {"notes": ["The layer's gap comes out indirect, with its valence top at X and its conduction bottom at a point 0.9 of the way from Γ to X, but by under 0.1 eV, too little for the method to settle.", "In HSE06, by the DFT code, at the same positions and without spin–orbit coupling, the layer's gap is 4.55 eV, direct or nearly so. The crystal's gap in HSE06 is 4.28 eV."]}, "run_times": {"this_property": ["r²SCAN+rVV10 single point, 5 runs (24 atoms): from 10 s to 21 s (both of those: 40 k-points) on 16 vCPUs (AMD EPYC), summing to 66 s.", "r²SCAN+rVV10 relaxation in a fixed cell, 5 runs (24 atoms, 8 k-points, cell with vacuum): from 15 s (4 steps) to 26 s (5 steps) on 16 vCPUs (AMD EPYC), summing to 1.8 min.", "r²SCAN+rVV10 single point with band energies, 2 runs (24 atoms, 8 k-points, cell with vacuum): 30 s (bands at 23 k-points) and 37 s (bands at 27 k-points) on 16 vCPUs (AMD EPYC).", "HSE06 single point with band energies (24 atoms, 3 k-points, bands at 2 k-points, cell with vacuum): 22 s on 32 vCPUs (AMD EPYC).", "HSE06 single point with band energies (24 atoms, 10 k-points, bands at 2 k-points): 18 s on 16 vCPUs (AMD EPYC).", "Together these used 80 vCPU-minutes."]}}